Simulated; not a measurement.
{"formula": "HgSn2Bi2", "space_group": "P4/mbm", "property": "Mössbauer parameters", "of": {"nucleus": "119Sn"}, "method": {"name": "r²SCAN+rVV10", "program": "dft", "known_error": "In our tests its isomer shifts missed 27 measured ones by 0.12 mm/s on average, and its splittings were typically a quarter off, and too large for tin(II)."}, "notes": ["The parameters are for atoms at rest. Velocities are for the γ ray of 23.87 keV. The splitting has the sign of eQVzz, for the excited level's tabulated quadrupole moment Q of −132 mb (Stone, IAEA, INDC(NDS)-0833, 2021).", "The isomer shift is against CaSnO₃ or SnO₂, from the density at the nucleus by a straight line that is fitted to the measured shifts of 27 sites. How well it ranks similar crystals hasn't been tested.", "Spin–orbit coupling is left out, which can move the gradients at and beside Hg, Sn and Bi. In our tests it moved some heavy elements' by next to nothing, and Bi's in Bi₂Se₃ by over half."], "structure": {"cell": {"a": 8.715, "c": 3.931}, "sites": [["Hg", "2a", 0, 0, 0], ["Sn", "4g", 0.1436, 0.6436, 0], ["Bi", "4h", 0.3533, 0.8533, 0.5]], "relaxed_in": "r²SCAN+rVV10", "starting_structure": "a calculated one from the Alexandria database"}, "values": {"sites": {"Sn": {"isomer_shift_mm_per_s": 2.85, "quadrupole_splitting_mm_per_s": -0.27, "Vzz_1e21_V_per_m2": 3.2, "asymmetry": 0.03, "Vzz_axis": "at right angles to c"}}}, "ground_state": {"method": "r²SCAN+rVV10", "program": "dft", "energy_above_hull_meV_per_atom": 153, "magnetic_order": "none"}, "notes_on_the_results": {"notes": ["At Sn, a coarser mesh of k-points changes the quadrupole splitting by 0.04 mm/s.", "By Löwdin's projections, Sn's valence shell holds 1.73 s and 2.39 p electrons, of which the p orbital along the axis of Vzz holds 0.83 electrons, and the two across it 0.78 each on average. These counts move charge from anions to cations, so they compare only between sites with like neighbours, and to about 0.03 electron. In our tests an imbalance of under 0.2 electron followed the gradient poorly. In a few test crystals an s electron was worth about +3.6 mm/s of shift, and a p electron −0.4."]}, "run_times": {"this_property": ["r²SCAN+rVV10 single point with electric field gradients, 2 runs (10 atoms): 16 s (648 k-points) and 20 s (1,300 k-points) on 16 vCPUs (AMD EPYC).", "r²SCAN+rVV10 single point (10 atoms, 288 k-points): 37 s on 4 vCPUs (AMD EPYC).", "Together these used 12 vCPU-minutes."]}}